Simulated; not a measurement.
{"formula": "MgP4", "space_group": "P2_1/c", "property": "barrier to an ion's migration", "of": {"ion": "Mg", "charge": 2, "mechanism": "vacancy", "path": "the easiest that leads in all three directions"}, "method": {"name": "r²SCAN in a supercell, on paths from nudged elastic bands in the learned potential PET-MAD", "program": "The DFT code, with UPET 0.3.1 and ASE 3.30 for the paths", "known_error": "For doubly charged ions in crystals without moments we have compared only four barriers with measurements, which plain r²SCAN missed by 0.1 to 0.3 eV, three of them too low."}, "notes": ["The barrier is the least energy, above the lowest form of one isolated vacancy, at which the hops that were found join into one network in three directions. The energy to make the vacancy, its binding to other defects, and zero-point motion are left out.", "The supercell has 60 atoms and repeats every 10.2 Å, with the crystal's lattice held. The vacancy is made by removing Mg²⁺, against a uniform background charge, so no polaron goes with it.", "The potential's own figures and the size corrections come from structures that the learned potential PET-MAD relaxed and DFT didn't. The potential was trained on r²SCAN, and has no notion of charge.", "Each energy has its own size correction, for the strain between the defect and its periodic copies, which the potential finds in a cell of 300 atoms. By a sum over point charges, the charge's interaction with its copies makes the barrier too high by about 0.9 eV divided by the static permittivity, which wasn't calculated.", "The search follows a limited number of forms and hops, and can miss a lower path.", "Fixed settings of the search for hops, unless a run says otherwise: BFGS relaxes the defect's forms to 0.015 eV/Å or for 150 steps, whichever comes first. Each hop is first relaxed halfway along, in up to 5 of the roomiest ways past the atoms in between. Only hops that may bear on a barrier, and a few more, get a band, by one of those ways. Another way gets one only if its middle lies below that band's top, so a lower way can be missed. A band starts with 5 to 9 images between its ends, and has springs of 1 eV/Å² and the improved tangent. FIRE moves it to 0.3 eV/Å or for 25 steps, and then, with its top image climbing and looser limits for the others, to 0.04 eV/Å or for 80 steps. A band that passes a resting place is split there. A top image that hasn't settled is then moved on its own, by BFGS. A hop is given up if its ends relax to other places, if over 0.12 eV/Å is left on its top image, or if an atom jumps over 2.2 Å between images. In a larger cell BFGS relaxes each form and saddle to 0.01 eV/Å or for 110 steps, with a saddle kept from moving along its unstable mode, or along its band if none is found. It counts as lost there if its fastest atom's distance to one of its 4 nearest neighbours changes by over 0.3 Å. Any band still running 120 minutes into the search is stopped, and so is any relaxation at 180 minutes.", "Fixed settings of the denser bands in PET-MAD: up to 12 hops that still have no saddle, and may decide the easiest path or the barrier that was asked for, get such bands from two starts, and keep the lower. Those have 7 to 35 images between their ends, whatever number the run has set, and springs of 5 eV/Å². FIRE moves them whole for up to 250 steps, and only then do their top images climb, by BFGS. They are given up 220 minutes into the search, and in this potential the search's other two limits on time are 180 minutes longer than usual.", "Fixed settings of DFT's correction of a hop: it takes up to 10 quasi-Newton steps, which start from the potential's force constants and move no atom over 0.2 Å. They end once the next is predicted to change the energy by under 0.02 eV, or 0.06 after the last that is allowed, and that change is added. A saddle whose first forces reach 0.15 eV/Å (rms) is also tested by a step off it, if any step is left."], "values": {"barrier_in_all_three_directions_eV": 1.89, "hops_calculated_in_DFT": [{"between": "two Mg sites", "length_Å": 4.56, "direction": "along ⟨011⟩", "saddle_above_the_lowest_form_eV": 1.84}, {"between": "two Mg sites", "length_Å": 5.18, "direction": "along a", "saddle_above_the_lowest_form_eV": 1.89}], "neighbours_of_the_moving_ion": {"at_the_limiting_saddle": "6 P at 2.45 to 2.71 Å", "nearest_other_atom_there": "P at 3.07 Å", "nearest_P_there_had_they_not_moved": "2.23 to 2.88 Å", "nearest_P_when_it_is_on_its_lattice_site": "6 at 2.62 to 2.88 Å"}, "size_correction_in_the_barrier_eV": -0.05, "by_the_learned_potential_alone": {"barrier_in_all_three_directions_eV": 2.01, "energies_along_the_limiting_hop_without_size_correction_eV": [0.0, 0.24, 1.0, 1.71, 1.98, 2.06, 1.98, 1.71, 1.0, 0.24, 0.0], "limiting_hop_bows_by_Å": 0.1}}, "structure": {"cell": {"a": 5.176, "b": 5.104, "c": 7.56, "beta": 98.76}, "sites": [["Mg", "2a", 0, 0, 0], ["P", "4e", 0.2536, 0.206, 0.7536], ["P", "4e", 0.3975, 0.6086, 0.0994]], "relaxed_in": "r²SCAN", "starting_structure": "a measured one from the Crystallography Open Database"}, "ground_state": {"method": "r²SCAN", "program": "dft", "energy_above_hull_meV_per_atom": 0, "magnetic_order": "none"}, "notes_on_the_results": {"notes": ["On the potential's vacancy and saddle, r²SCAN found forces of 0.09 eV/Å (rms). Relaxing them in r²SCAN moved atoms by up to 0.06 Å. That took 1 step for the vacancy and 1 step for the saddle.", "Of 7 candidate hops, the potential has a finished band for 3. With no correction for the cell's size, it has the limiting hop's top at 2.06 eV. The lowest hop that this calculation left to the potential is one of 5.10 Å along b, with its top at 2.50 eV. Those with no finished band include one of 6.45 Å along ⟨211⟩, whose roughly relaxed middle lies at 3.34 eV.", "The easiest path, which crosses the crystal in the bc plane, takes 1.84 eV, by a calculation that rests partly on structures which only the potential relaxed.", "In the supercell the potential has 1.94 eV for the saddle that limits its own easiest path, and on the same structures, with no atom moved, a second potential, PET-OMat, has 1.85 eV.", "The remaining notes are on the crystal's structure and ground state.", "At its size, the gap in r²SCAN is typically 20 to 40% too narrow, by our tests, and can be under half the real one."]}, "run_times": {"this_property": ["The learned potential PET-MAD, relaxations and nudged elastic bands for a vacancy's hops, then single points of the smaller cell in PET-OMat (59 atoms, at least 3 paths, minima and saddles relaxed again with 299 atoms): 5.0 min on 16 vCPUs (AMD EPYC).", "The learned potential PET-MAD, finite-difference Hessian to precondition DFT's steps, 3 runs (59 atoms): 46 to 74 s each on 4 vCPUs (AMD EPYC), summing to 3.2 min.", "r²SCAN single point, 6 runs (59 atoms, 6 k-points, charged cell): 8 to 15 s each on 16 vCPUs (Intel Xeon), summing to 71 s.", "Together these used 1.9 vCPU-hours."]}}